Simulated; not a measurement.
{"formula": "Mg2Ni5ZnB2", "space_group": "P4/mbm", "property": "Bader charges", "method": {"name": "r²SCAN, with Bader's analysis of the density", "program": "our DFT code", "known_error": "In our tests on over 100 crystals, our DFT code's and VASP's mean charges of an element differed by 0.01 e in the median, and by about 0.3 e at most, in perchlorates, where our DFT code's match a calculation with all the electrons."}, "notes": ["Sites are numbered by element in the order of the structure's list, and are given only where an element's atoms differ by 0.05 e or more.", "A Bader charge is not an oxidation state: in a salt it's usually smaller, and in an alloy it also counts how the atoms share the space.", "Our own script averages the atoms' charges, and gives any maximum of the density on a bond between two like atoms of a non-metal or metalloid to those atoms.", "Electrons between the atoms, as in an electride, count as an atom's unless the density has a maximum there."], "values": {"mean_charges_e": {"Mg": 1.62, "Ni": -0.47, "Zn": 0.01, "B": -0.45}, "charges_of_unlike_sites_e": {"Ni1": -0.4, "Ni2": -0.49}, "mean_basin_volumes_Å3": {"Mg": 5.1, "Ni": 13.6, "Zn": 12.9, "B": 8.7}}, "structure": {"cell": {"a": 8.625, "c": 2.913}, "sites": [["Mg", "4g", 0.1763, 0.6763, 0], ["Ni", "2c", 0, 0.5, 0.5], ["Ni", "8j", 0.0701, 0.2226, 0.5], ["Zn", "2a", 0, 0, 0], ["B", "4g", 0.3782, 0.8782, 0]], "relaxed_in": "r²SCAN", "starting_structure": "a calculated one from the Alexandria database"}, "ground_state": {"method": "r²SCAN", "program": "our DFT code", "energy_above_hull_meV_per_atom": 0, "magnetic_order": "none"}, "run_times": {"this_property": ["Our DFT code, r²SCAN single point with Bader charges (20 atoms, 384 k-points): 1.7 min on 4 vCPUs (Intel Xeon)."]}}